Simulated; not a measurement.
{"formula": "ErSCl", "space_group": "Pmmn", "property": "dielectric response", "method": {"name": "r²SCAN perturbation theory for the field, and r²SCAN+rVV10 finite displacements for the vibrations, at 0 K", "program": "our DFT code", "known_error": "In our tests against measurements, in r²SCAN, electronic permittivities of main-group and closed-shell compounds were typically 4% too high (65 crystals), and static ones under 20 were 4% off (85, mostly measured at room temperature), but no tested crystal had 4f in the core without being an oxide."}, "notes": ["The indices and the reflectance, at normal incidence, hold well below the gap and above the vibrations, and the polarisability is by Clausius and Mossotti's relation. A single permittivity is a mean over directions, and the single index and the reflectance follow from the mean electronic permittivity. The principal indices are listed lowest first, and the birefringence is their spread.", "Tensors have x along a and y in the plane of a and b, and a Born tensor is that of the atom at its site's listed position, with a row for each direction of the field.", "The listed frequencies are harmonic, at Γ and transverse, with each degenerate set given once. Stability away from Γ wasn't calculated.", "The remaining notes are on the crystal's structure and ground state.", "Er is calculated as trivalent, with its 4f electrons held in the core, so their moment and levels are left out. Its PAW file is pslibrary's, regenerated with an added f projector that was set by agreement with VASP.", "The gap in r²SCAN+rVV10 is usually too narrow, but the 4f levels that are left out, above all Pr's and Tb's, can really lie inside a wide gap, and make the real one narrower still."], "structure": {"origin_choice": 2, "cell": {"a": 3.926, "b": 5.295, "c": 7.424}, "sites": [["Er", "2a", 0.25, 0.25, 0.153], ["S", "2b", 0.25, 0.75, 0.099], ["Cl", "2b", 0.25, 0.75, 0.6121]], "relaxed_in": "r²SCAN+rVV10", "starting_structure": "a calculated one from the Materials Project"}, "values": {"static_permittivity": 10.1, "electronic_permittivity": 4.21, "ionic_permittivity": 5.93, "refractive_index": 2.05, "principal_refractive_indices": [1.867, 2.085, 2.192], "birefringence": 0.325, "reflectance_below_the_gap": 0.119, "electronic_polarisability_Å3_per_formula_unit": 9.53, "static_permittivity_tensor": [[11.5, 0, 0], [0, 13.7, 0], [0, 0, 5.29]], "electronic_permittivity_tensor": [[4.35, 0, 0], [0, 4.81, 0], [0, 0, 3.49]], "born_charges_e": [{"site": "Er", "mean": 3.66, "tensor": [[4.11, 0, 0], [0, 4.21, 0], [0, 0, 2.65]]}, {"site": "S", "mean": -2.33, "tensor": [[-2.19, 0, 0], [0, -3.54, 0], [0, 0, -1.26]]}, {"site": "Cl", "mean": -1.33, "tensor": [[-1.92, 0, 0], [0, -0.66, 0], [0, 0, -1.4]]}], "infrared_active_frequencies_cm-1": [69, 178, 204, 224, 250, 267], "permittivity_that_each_adds": [1.32, 2.37, 0.01, 0.56, 1.64, 0.04], "other_optical_frequencies_cm-1": [67, 83, 85, 108, 204, 223, 231, 264, 323], "highest_polar_longitudinal_frequency_cm-1": 358}, "ground_state": {"method": "r²SCAN+rVV10", "program": "our DFT code", "energy_above_hull_meV_per_atom": 0, "magnetic_order_without_4f_moments": "none"}, "notes_on_the_results": {"notes": ["Light that passes straight through the layers has indices of 2.085 and 2.192, which differ by 0.107.", "For a field straight across the layers the static permittivity is 5.29. Of the 5.93 that the ions add to the mean permittivity, 2.37 comes from the vibration at 178 cm⁻¹ (kinetic energy 47% S, 28% Er and 25% Cl), 1.64 from that at 250 cm⁻¹ (86% S and 14% Er) and 1.32 from that at 69 cm⁻¹ (84% Cl and 15% Er). The polar vibrations' mean frequency, weighted by what each adds and taken over inverse squares, is 124 cm⁻¹.", "The lowest optical vibration's kinetic energy is 85% Er and 11% Cl, and the highest one's 97% S.", "The structure's symmetry forbids piezoelectricity."]}, "run_times": {"this_property": ["Our DFT code, r²SCAN+rVV10 finite-difference Γ-point phonons with their ground state (6 atoms, 72 k-points): 84 s on 16 vCPUs (AMD EPYC).", "Our DFT code, r²SCAN DFPT permittivity and Born charges with their ground state (6 atoms, 72 k-points, 192-point k-mesh for the field's response in a reduced basis, 576-point k-mesh for the sum of the electric susceptibility): 88 s on 4 vCPUs (AMD EPYC).", "Together these used 28 vCPU-minutes."]}}